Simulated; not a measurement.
{"formula": "V4Zn5", "space_group": "I4/mmm", "property": "Raman spectrum", "method": {"name": "harmonic modes at Γ, from force constants by displacements in r²SCAN", "program": "The DFT code, with our own scripts for the modes and their symmetries", "known_error": "In our tests on 8 metals, half of 23 measured Raman lines were met within 2.1%, but three were 13 to 15% off."}, "notes": ["The lines' areas aren't calculated.", "Scattering by magnons is left out.", "The k-points can move a metal's low modes far: in our tests a denser mesh raised one by half in one metal, and made a large imaginary one real in another."], "caution": "Some of these results are doubtful; see the notes after them.", "values": {"lines_allowed_by_symmetry": 8, "strongest_line_cm-1": null, "strongest_line_percent_of_area": null, "strongest_line_efficiency_1e-9_per_cm_per_sr": null, "total_efficiency_1e-9_per_cm_per_sr": null, "lines": [{"frequency_cm-1": 156, "symmetry": "B1g", "kinetic_energy_and_motion": "Zn 80%, V 20%"}, {"frequency_cm-1": 167, "symmetry": "Eg", "kinetic_energy_and_motion": "Zn 81%, V 19%"}, {"frequency_cm-1": 173, "symmetry": "B2g", "kinetic_energy_and_motion": "Zn 69%, V 31%"}, {"frequency_cm-1": 190, "symmetry": "A1g", "kinetic_energy_and_motion": "Zn 100%"}, {"frequency_cm-1": 197, "symmetry": "B2g", "kinetic_energy_and_motion": "V 69%, Zn 31%"}, {"frequency_cm-1": 231, "symmetry": "Eg", "kinetic_energy_and_motion": "V 81%, Zn 19%"}, {"frequency_cm-1": 244, "symmetry": "B1g", "kinetic_energy_and_motion": "V 80%, Zn 20%"}, {"frequency_cm-1": 305, "symmetry": "A1g", "kinetic_energy_and_motion": "V 100%"}], "optical_modes_by_where_symmetry_allows_them": {"Raman": "2A1g + 2B1g + 2B2g + 2Eg", "infrared": "2A2u + 4Eu", "neither Raman nor infrared": "2A2g + B1u + B2u"}}, "structure": {"cell": {"a": 8.727, "c": 3.244}, "sites": [["V", "8i", 0.3421, 0, 0], ["Zn", "2a", 0, 0, 0], ["Zn", "8h", 0.3304, 0.3304, 0]], "relaxed_in": "r²SCAN", "starting_structure": "a calculated one from the Materials Project"}, "ground_state": {"method": "r²SCAN", "program": "dft", "energy_above_hull_meV_per_atom": 39, "magnetic_order": "antiferromagnetic"}, "notes_on_the_results": {"notes": ["In r²SCAN the crystal has no gap, so any laser would be in resonance.", "A separate calculation of its harmonic spectrum, by frozen waves, found no imaginary mode at its own wavevectors.", "The remaining notes are on the crystal's structure and ground state.", "DFT often gives a metal weak moments that the real one lacks, so this one's may not be real."]}, "run_times": {"this_property": ["r²SCAN finite-difference Γ-point phonons with their ground state (9 atoms, 768 k-points, spin-polarised): 12 min on 16 vCPUs (AMD EPYC)."]}}